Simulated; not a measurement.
{"material": "amorphous SiO₂/largely crystalline HfO₂ with an oxide layer of 50% Sc and 50% Tc", "family": "dipole layers between amorphous silica and largely crystalline hafnia", "design": {"dopant": "Sc", "codopant": "Tc", "share": 50}, "added_cations_1e14_per_cm2": {"Sc": 3.63, "Tc": 3.63}, "method": "Learned potentials made this structure. NEP89 quenched the two films, and PET-MAD relaxed them, and then, with every mass set to 25 u, melted the middle of the stack at 5000 K, held it at 3200 K for 4.5 ps, cooled it to 1400 K in 9 ps and then to 100 K, and relaxed it. r²SCAN at 500 eV (PAW, Γ point, dipole correction) then relaxed it for up to 12 steps, towards 0.12 eV/Å. Atoms tagged 0 stayed where the potentials put them, and those tagged 2 moved as one body. The undoped stacks' and crystalline oxides' values were calculated beforehand in the DFT code, with the same PAW files. A threshold shift is the vacuum step of a blank, which is the same stack with a layer of HfO₂, less this stack's. In trials with Tc alone, no chain of bonds joined the silica to the hafnia in 8 of 11 cells. The shift of such a cell is that of two separate faces with the oxide between them, and not of a bonded gate stack.", "check_against_measurements": "This method missed its check: for six elements, differences between mean shifts were 0.32 V off, where 0.25 was allowed and predicting no change gives 0.44. That supports a large change's direction, and not its size. The other quantities are unchecked. Measured with Sc alone, in other stacks: −0.05 V for a whole film of its oxide, with fixed charge taken out (Adachi et al., ECS Transactions 11(4), 157, 2007). No measured shift was compared for Tc.", "limits": "There is no silicon channel, gate metal or fixed charge, and the layer was put at the interface by hand. The potentials have no explicit long-range electrostatics. PET-MAD's energies favour large dipoles more than r²SCAN's do, so it probably exaggerates differences between layers. The slab's free faces can set its gap. The melt's height is fixed by an assumed volume for each oxide, which the added thickness mostly repeats.", "note": "This is one small glass. Its step scatters from glass to glass by 0.6 to 1.2 V, depending on the layer, so only the mean of many is a prediction. A state's shares are as the DFT code divides it among the atoms, and another division would give other shares.", "zero_of_the_shifts": "The blank only adds HfO₂ to HfO₂, which should shift nothing, yet its vacuum step lies 0.26 ± 0.05 V from that of the stack with no layer, for an unknown cause. So the zero of these shifts is unsure by about that much, and those from the blank were mostly more negative than the measured ones. This layer's mean shift is negative from the blank and positive from the stack with no layer, so the calculation doesn't show which way it moves a threshold.", "threshold_shift_of_all_cells_V": {"mean": -0.241, "standard_error": 0.084, "cells": 105, "mean_from_the_stack_with_no_layer": 0.039}, "r2SCAN": {"vacuum_step_hafnia_less_silica_eV": -0.528, "slab_gap_eV": 1.23, "highest_filled_state_shares": {"O": 0.95, "Si": 0.0, "Hf": 0.05, "Sc": 0.0, "Tc": 0.0}, "lowest_empty_state_shares": {"O": 0.48, "Si": 0.0, "Hf": 0.01, "Sc": 0.02, "Tc": 0.48}, "threshold_shift_V": -0.823, "largest_force_left_eV_per_angstrom": 0.055, "dopants": {"Sc": {"effective_coordination_number": 5.05, "oxygen_bond_angstrom": 2.078, "share_of_its_oxygens_on_Si": 0.26, "share_of_its_oxygens_on_Hf": 0.37}, "Tc": {"effective_coordination_number": 3.96, "oxygen_bond_angstrom": 1.718, "share_of_its_oxygens_on_Si": 0.0, "share_of_its_oxygens_on_Hf": 0.38}}, "Si_O_Si_bridges": 46, "oxygens_on_one_Si": 4, "O_O_bonds": 0}, "structure_from_the_learned_potentials": {"cell_angstrom": [10.5, 10.5, 30.0], "elements": "O O O O Si O O Si O Si O Si O O O O O Si Si O O Si Si Si O Si O O O Si O O O Si Si O O O Si O Si O O Si O Si O O Si O O O O O Si O O O O O O Si O Si Si O O O Si O O Si O O Hf O O O O O Hf O Hf Hf O O O Hf Hf O Hf Hf O O Hf Hf O O O O O O O O O Hf O O Hf Hf O O O O O O O Hf O O O Hf Hf Hf O Hf Hf O O O Hf O O O Hf O O O Hf O Hf O Hf O O Sc O Sc O Sc O O Tc O O Tc Tc O Sc O O O Tc O O O O O O O O O", "tags": "1110101011001110101010100111111101010000011100000000000110011100111100011122121222121121222221111111221212212122121121211121112222122112211121221111111111111111111111111111", "positions_angstrom": [[2.555, 5.936, 11.178], [8.046, 8.148, 9.688], [9.709, 2.302, 11.869], [5.884, 2.443, 5.323], [0.681, 2.011, 11.267], [0.564, 1.267, 5.238], [6.979, 1.804, 11.773], [8.22, 1.629, 8.123], [8.796, 5.832, 8.904], [4.187, 5.805, 11.178], [4.979, 0.571, 7.088], [3.121, 4.092, 7.506], [7.423, 8.202, 12.29], [0.865, 9.515, 9.673], [2.1, 8.882, 12.062], [8.508, 2.124, 5.083], [9.812, 9.051, 11.642], [9.2, 8.319, 5.7], [1.619, 8.371, 8.814], [8.0, 7.351, 5.094], [5.612, 0.831, 9.733], [5.835, 0.018, 8.341], [8.609, 8.001, 11.258], [1.862, 1.843, 8.6], [3.276, 1.653, 5.454], [4.495, 7.804, 8.848], [8.431, 1.902, 9.656], [2.806, 5.004, 8.843], [0.317, 4.7, 10.203], [1.658, 5.589, 9.878], [8.234, 4.159, 10.914], [1.032, 6.956, 9.324], [7.012, 6.582, 7.371], [9.274, 5.29, 10.342], [3.934, 6.487, 5.992], [3.156, 8.589, 9.278], [9.583, 1.3, 7.32], [5.411, 6.386, 5.298], [4.66, 1.943, 6.272], [0.157, 7.94, 5.051], [6.974, 6.236, 5.77], [1.127, 0.564, 11.888], [3.172, 2.085, 9.563], [8.285, 2.553, 11.106], [1.915, 0.639, 7.508], [9.534, 1.0, 5.716], [1.792, 3.168, 7.638], [2.84, 7.321, 5.133], [8.152, 7.243, 8.331], [7.395, 0.229, 7.935], [2.162, 9.77, 5.247], [4.149, 7.168, 7.434], [7.429, 4.682, 5.451], [3.195, 5.057, 6.218], [1.643, 8.293, 5.63], [4.263, 1.71, 11.873], [4.872, 6.665, 9.932], [9.048, 9.944, 5.449], [7.467, 2.858, 7.365], [9.266, 6.515, 11.389], [4.36, 4.158, 10.999], [5.649, 0.926, 11.348], [4.41, 3.12, 7.362], [1.981, 0.748, 5.863], [3.434, 2.833, 11.0], [0.636, 1.826, 9.652], [5.619, 8.942, 8.611], [1.946, 2.981, 11.675], [7.337, 3.072, 5.757], [9.196, 7.953, 7.303], [1.437, 8.235, 7.227], [0.824, 9.519, 11.317], [5.732, 1.094, 19.388], [9.237, 3.349, 19.314], [2.223, 0.496, 24.521], [0.471, 6.894, 24.946], [3.916, 0.608, 21.079], [2.227, 9.743, 22.937], [2.189, 3.248, 19.366], [5.724, 9.75, 22.934], [9.222, 0.497, 24.519], [5.724, 7.223, 23.134], [4.048, 7.406, 19.664], [5.723, 0.5, 24.518], [0.646, 5.857, 20.743], [2.856, 4.767, 16.391], [5.723, 1.973, 23.128], [9.276, 10.0, 20.814], [7.475, 8.337, 23.417], [7.474, 4.454, 24.89], [5.723, 5.749, 24.522], [0.475, 3.082, 23.419], [3.975, 4.454, 24.894], [0.466, 3.388, 21.298], [4.414, 5.109, 17.762], [7.656, 1.974, 19.53], [9.148, 6.144, 19.288], [0.382, 5.122, 15.207], [2.72, 1.061, 14.772], [8.36, 6.078, 15.015], [0.474, 4.452, 24.891], [9.224, 7.218, 23.125], [2.691, 9.802, 16.788], [7.477, 6.897, 24.944], [7.506, 8.589, 21.284], [7.474, 3.086, 23.417], [2.224, 7.215, 23.131], [7.432, 5.858, 21.07], [3.972, 8.335, 23.421], [9.26, 4.707, 20.754], [7.474, 9.704, 24.892], [0.472, 9.702, 24.888], [7.352, 3.324, 21.121], [2.224, 1.965, 23.13], [4.081, 9.076, 14.154], [3.973, 8.641, 21.291], [3.972, 6.895, 24.949], [3.866, 2.004, 19.593], [9.225, 1.968, 23.13], [0.431, 8.558, 21.236], [4.01, 3.314, 21.273], [2.204, 9.935, 20.776], [3.973, 3.086, 23.419], [2.312, 4.657, 20.788], [5.143, 3.682, 19.016], [5.73, 10.082, 20.835], [2.223, 5.746, 24.523], [5.723, 4.501, 22.936], [3.973, 1.645, 24.945], [3.975, 9.704, 24.894], [7.483, 7.343, 19.669], [7.472, 1.647, 24.943], [9.221, 9.746, 22.934], [7.534, 0.604, 21.062], [5.693, 4.729, 20.823], [9.224, 4.495, 22.933], [0.474, 1.644, 24.949], [3.752, 1.979, 17.241], [0.325, 7.39, 19.494], [4.041, 5.942, 21.168], [9.223, 5.748, 24.517], [0.974, 1.615, 16.857], [0.474, 8.332, 23.416], [2.226, 4.494, 22.938], [2.259, 0.722, 19.149], [3.239, 10.274, 12.891], [2.175, 7.198, 15.14], [0.482, 2.048, 19.659], [2.214, 8.351, 19.374], [5.62, 8.152, 12.967], [0.805, 6.642, 17.49], [7.274, 1.95, 17.378], [1.551, 5.936, 16.08], [5.74, 8.651, 19.39], [8.044, 0.21, 15.337], [7.052, 6.508, 15.953], [2.51, 1.013, 16.495], [7.568, 7.31, 17.372], [4.293, 8.644, 16.066], [5.251, 10.012, 12.031], [2.966, 5.689, 19.014], [9.272, 0.835, 19.243], [6.721, 0.954, 16.054], [6.11, 5.09, 16.366], [4.297, 7.14, 17.336], [5.603, 10.186, 16.56], [6.061, 7.655, 15.036], [9.201, 8.62, 19.297], [0.523, 0.589, 21.081], [5.749, 6.091, 19.183], [4.846, 6.42, 12.487], [5.965, 1.922, 14.901]]}, "structure_after_r2SCAN": {"cell_angstrom": [10.5, 10.5, 30.0], "elements": "O O O O Si O O Si O Si O Si O O O O O Si Si O O Si Si Si O Si O O O Si O O O Si Si O O O Si O Si O O Si O Si O O Si O O O O O Si O O O O O O Si O Si Si O O O Si O O Si O O Hf O O O O O Hf O Hf Hf O O O Hf Hf O Hf Hf O O Hf Hf O O O O O O O O O Hf O O Hf Hf O O O O O O O Hf O O O Hf Hf Hf O Hf Hf O O O Hf O O O Hf O O O Hf O Hf O Hf O O Sc O Sc O Sc O O Tc O O Tc Tc O Sc O O O Tc O O O O O O O O O", "tags": "1110101011001110101010100111111101010000011100000000000110011100111100011122121222121121222221111111221212212122121121211121112222122112211121221111111111111111111111111111", "positions_angstrom": [[2.573, 5.891, 11.176], [8.059, 8.137, 9.69], [9.722, 2.294, 11.866], [5.884, 2.443, 5.323], [0.694, 1.991, 11.268], [0.564, 1.267, 5.238], [6.993, 1.796, 11.768], [8.22, 1.629, 8.123], [8.804, 5.826, 8.888], [4.201, 5.741, 11.141], [4.979, 0.571, 7.088], [3.121, 4.092, 7.506], [7.487, 8.135, 12.284], [0.872, 9.521, 9.657], [2.111, 8.841, 12.028], [8.508, 2.124, 5.083], [9.836, 9.043, 11.627], [9.2, 8.319, 5.7], [1.628, 8.374, 8.811], [8.0, 7.351, 5.094], [5.618, 0.838, 9.726], [5.835, 0.018, 8.341], [8.661, 7.977, 11.242], [1.862, 1.843, 8.6], [3.276, 1.653, 5.454], [4.499, 7.806, 8.844], [8.441, 1.902, 9.652], [2.816, 5.005, 8.836], [0.332, 4.68, 10.166], [1.669, 5.581, 9.873], [8.252, 4.154, 10.904], [1.056, 6.959, 9.336], [7.012, 6.582, 7.371], [9.297, 5.274, 10.316], [3.934, 6.487, 5.992], [3.166, 8.598, 9.272], [9.583, 1.3, 7.32], [5.411, 6.386, 5.298], [4.66, 1.943, 6.272], [0.157, 7.94, 5.051], [6.974, 6.236, 5.77], [1.131, 0.543, 11.867], [3.176, 2.045, 9.556], [8.298, 2.549, 11.105], [1.915, 0.639, 7.508], [9.534, 1.0, 5.716], [1.792, 3.168, 7.638], [2.84, 7.321, 5.133], [8.152, 7.243, 8.331], [7.395, 0.229, 7.935], [2.162, 9.77, 5.247], [4.149, 7.168, 7.434], [7.429, 4.682, 5.451], [3.195, 5.057, 6.218], [1.643, 8.293, 5.63], [4.278, 1.668, 11.868], [4.872, 6.662, 9.926], [9.048, 9.944, 5.449], [7.467, 2.858, 7.365], [9.332, 6.499, 11.359], [4.372, 4.102, 10.938], [5.671, 0.901, 11.345], [4.41, 3.12, 7.362], [1.981, 0.748, 5.863], [3.445, 2.781, 10.993], [0.64, 1.832, 9.651], [5.626, 8.94, 8.609], [1.966, 2.955, 11.673], [7.337, 3.072, 5.757], [9.196, 7.953, 7.303], [1.437, 8.235, 7.227], [0.845, 9.508, 11.302], [5.856, 0.337, 19.084], [9.349, 2.605, 18.985], [2.354, -0.256, 24.192], [0.602, 6.142, 24.617], [4.027, -0.138, 20.77], [2.357, 8.99, 22.608], [2.322, 2.489, 19.075], [5.855, 8.998, 22.605], [9.353, -0.255, 24.19], [5.854, 6.471, 22.806], [4.181, 6.667, 19.341], [5.854, -0.252, 24.189], [0.783, 5.114, 20.404], [2.953, 4.138, 15.996], [5.854, 1.221, 22.799], [9.4, 9.252, 20.485], [7.605, 7.584, 23.088], [7.605, 3.702, 24.562], [5.854, 4.997, 24.193], [0.606, 2.33, 23.09], [4.105, 3.701, 24.565], [0.582, 2.652, 20.96], [4.535, 4.368, 17.467], [7.768, 1.223, 19.218], [9.287, 5.393, 18.951], [0.652, 4.776, 14.596], [2.519, 0.606, 14.731], [8.272, 5.543, 14.55], [0.604, 3.7, 24.562], [9.355, 6.466, 22.796], [2.572, 9.137, 16.501], [7.607, 6.144, 24.615], [7.644, 7.846, 20.948], [7.605, 2.334, 23.088], [2.354, 6.463, 22.802], [7.559, 5.123, 20.735], [4.103, 7.582, 23.092], [9.391, 3.958, 20.425], [7.605, 8.952, 24.563], [0.603, 8.95, 24.559], [7.481, 2.582, 20.796], [2.354, 1.213, 22.801], [4.176, 8.862, 14.046], [4.1, 7.899, 20.959], [4.102, 6.143, 24.62], [4.013, 1.27, 19.306], [9.355, 1.216, 22.801], [0.562, 7.808, 20.897], [4.156, 2.576, 20.95], [2.335, 9.182, 20.447], [4.104, 2.334, 23.09], [2.433, 3.909, 20.478], [5.286, 2.932, 18.683], [5.859, 9.329, 20.524], [2.354, 4.994, 24.194], [5.854, 3.749, 22.607], [4.104, 0.893, 24.616], [4.106, 8.952, 24.566], [7.62, 6.594, 19.34], [7.603, 0.895, 24.614], [9.352, 8.994, 22.605], [7.661, -0.135, 20.752], [5.831, 3.986, 20.506], [9.355, 3.743, 22.604], [0.604, 0.891, 24.62], [3.797, 1.299, 17.01], [0.457, 6.646, 19.17], [4.175, 5.196, 20.831], [9.354, 4.996, 24.188], [0.922, 1.015, 16.916], [0.605, 7.58, 23.088], [2.356, 3.742, 22.609], [2.444, -0.045, 18.761], [3.298, 10.156, 12.905], [2.551, 6.729, 14.917], [0.579, 1.323, 19.3], [2.346, 7.603, 19.037], [5.664, 8.052, 12.851], [0.946, 5.951, 17.083], [7.357, 1.185, 17.036], [1.77, 5.398, 15.661], [5.876, 7.892, 19.08], [7.772, -0.592, 14.917], [7.027, 5.927, 15.581], [2.428, 0.374, 16.459], [7.676, 6.558, 17.023], [4.182, 7.972, 15.842], [5.308, 9.966, 11.989], [3.089, 4.923, 18.676], [9.368, 0.083, 18.916], [6.592, 0.207, 15.809], [6.113, 4.482, 15.917], [4.397, 6.434, 17.064], [5.535, 9.487, 16.486], [6.048, 7.182, 14.836], [9.333, 7.869, 18.963], [0.666, -0.158, 20.705], [5.874, 5.331, 18.831], [4.895, 6.289, 12.454], [5.713, 1.187, 14.747]]}, "run_times": ["melt and quench of 2 cells with the learned potential PET-MAD, 64 runs (172 atoms): 2,296 to 7,483 s each on 4 vCPUs (AMD EPYC, Intel Xeon).", "r²SCAN relaxation, 128 runs (172 atoms): 174 to 1,281 s each on 16 vCPUs (AMD EPYC, Intel Xeon).", "HSE06 single point, 4 runs (172 atoms): 741 to 2,002 s each on 16 vCPUs (AMD EPYC, Intel Xeon)."]}